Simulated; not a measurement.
{"formula": "MgMn2Fe2(PO4)4", "space_group": "P1", "property": "magnetic ground state among collinear orders", "method": {"name": "r²SCAN+U (U = 1.7 eV on Mn and 2.5 eV on Fe)", "program": "dft", "known_error": "On oxides and halides with a U in our tests, it told rightly whether a magnet has a net moment or is an antiferromagnet in 158 of 184, missed measured ordered moments by 0.3 μB on average, and gave an order to 10 of 11 that really have none. Its competing phases and elements may have used any of our builds. Put on one zero, their energies agreed within 0.13 meV per atom in nine of ten, but about one magnetic run in fifty ended in another state."}, "notes": ["The moments are spins alone, and a site's is that within a sphere whose radius is about 0.4 of its atom's shortest bond.", "A label such as Mn1 counts that element's sites, in the structure's order.", "In our tests on oxides, the gap in r²SCAN with a U missed measured ones by 0.5 eV on average, and was about as often too wide as too narrow."], "caution": "Some of these results are doubtful; see the notes after them.", "values": {"magnetic_order": "antiferromagnetic", "kind_of_order_is_decided_in_this_method": false, "net_moment_μB_per_formula_unit": 0.0, "site_moments_μB": {"Mn1": [3.47, -3.47], "Mn2": [4.09, -4.09], "Fe1": [3.44, -3.44], "Fe2": [3.92, -3.92], "O1": [0.04, -0.04], "O2": [0.07, -0.07], "O3": [0.05, -0.05], "O8": [0.05, -0.05], "O10": [0.06, -0.06], "O12": [0.03, -0.03], "O14": [0.11, -0.11], "O15": [0.05, -0.05], "O16": [0.04, -0.04]}, "list_of_orders": [{"order": "the ground state's order (spins opposed in all of the Fe1–Fe2 pairs at 3.74 Å, all at 3.89 Å, all at 3.98 Å, none of the Fe2–Mn2 pairs at 5.07 Å and all of the Fe2–Mn1 pairs at 5.36 Å)", "energy_meV_per_magnetic_atom": -22}, {"order": "spins opposed in all of the Fe1–Fe2 pairs at 3.74 Å, all at 3.89 Å, none at 3.98 Å, none of the Fe2–Mn2 pairs at 5.07 Å and all of the Fe2–Mn1 pairs at 5.36 Å", "energy_meV_per_magnetic_atom": -21}, {"order": "spins opposed in all of the Fe1–Fe2 pairs at 3.74 Å, all at 3.89 Å, all at 3.98 Å, all of the Fe2–Mn2 pairs at 5.07 Å and all of the Fe2–Mn1 pairs at 5.36 Å", "energy_meV_per_magnetic_atom": -21}, {"order": "Fe opposed to Mn (spins opposed in none of the Fe1–Fe2 pairs at 3.74 Å, none at 3.89 Å, none at 3.98 Å, all of the Fe2–Mn2 pairs at 5.07 Å and all of the Fe2–Mn1 pairs at 5.36 Å)", "energy_meV_per_magnetic_atom": -5.9}, {"order": "parallel spins", "energy_meV_per_magnetic_atom": 0}]}, "structure": {"cell": {"a": 4.801, "b": 6.03, "c": 10.11, "alpha": 90.54, "beta": 92.73, "gamma": 90.66}, "sites": [["Mg", "1a", -0.0028, 0.0006, 0.0005], ["Mn", "1a", 0.4796, 0.277, 0.7734], ["Mn", "1a", 0.9401, 0.7766, 0.7042], ["Fe", "1a", 0.0604, 0.2552, 0.2899], ["Fe", "1a", 0.5234, 0.7433, 0.2292], ["P", "1a", 0.1053, 0.7599, 0.3991], ["P", "1a", 0.4139, 0.7477, 0.9102], ["P", "1a", 0.5799, 0.2502, 0.0936], ["P", "1a", 0.8988, 0.2687, 0.5991], ["O", "1a", 0.1808, 0.7675, 0.5444], ["O", "1a", 0.2396, 0.5582, 0.326], ["O", "1a", 0.246, 0.9508, 0.3201], ["O", "1a", 0.2124, 0.2537, 0.6285], ["O", "1a", 0.2518, 0.9439, 0.8436], ["O", "1a", 0.2641, 0.2277, 0.096], ["O", "1a", 0.2989, 0.5372, 0.8391], ["O", "1a", 0.3124, 0.7582, 0.0539], ["O", "1a", 0.6876, 0.2424, 0.9508], ["O", "1a", 0.696, 0.4548, 0.1696], ["O", "1a", 0.7282, 0.7749, 0.9047], ["O", "1a", 0.7348, 0.0461, 0.1589], ["O", "1a", 0.7434, 0.0822, 0.6801], ["O", "1a", 0.7909, 0.7579, 0.372], ["O", "1a", 0.7663, 0.4729, 0.664], ["O", "1a", 0.8363, 0.2481, 0.4524]], "relaxed_in": "r²SCAN+U (U = 1.7 eV on Mn and 2.5 eV on Fe)", "starting_structure": "a calculated one from the Materials Project"}, "ground_state": {"method": "r²SCAN+U", "program": "dft", "energy_above_hull_meV_per_atom": 43}, "notes_on_the_results": {"notes": ["By their coarse meshes of k-points, the list's energies can be several meV off.", "The magnetic order is undecided, since the lowest states are too close to rank with confidence. One of them has a net moment of 8.0 μB per formula unit, and the values are for another. Spins are opposed in all of the Fe1–Fe2 pairs at 3.74 Å and in none of the Mn1–Mn2 pairs at 3.81 Å.", "This is the lowest state found from 38 collinear starts. The list's distances and energies, per Mn or Fe atom, are from rougher runs with fewer k-points, on the structure relaxed from parallel spins. With the two compared states relaxed and with the full k-points, this state lies 23 meV per Mn or Fe atom below parallel spins. The list leaves out further states, from −20 up.", "The electrons with a U may settle in several states, and this is the lowest that a search found in this cell."]}}